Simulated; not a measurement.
{"formula": "Ag2SnTeSe2", "space_group": "Cmc2_1", "property": "point defect", "of": {"defect": "Al on Sn's site"}, "method": {"name": "HSE06 supercell at one k-point, with the atoms held where r²SCAN+rVV10 left them after a search in PBEsol, and corrected for its size", "program": "VASP 6.6.1, with our DFT code for the band gap and the permittivities, and pydefect 0.10.1 for the correction"}, "notes": ["Only the nearest neighbours are listed, so longer bonds may be left out.", "A shallow level's depth isn't the hybrid's own, since the model takes its mass and permittivity from the study in r²SCAN.", "The remaining notes are on the crystal's structure and ground state.", "The ground state's two gaps alone don't show whether spin–orbit coupling has inverted the bands.", "r²SCAN+rVV10 puts Cu's and Ag's filled d levels too high, so such a compound's gap is typically 0.6 to 1.1 eV too narrow, and can close."], "caution": "Some of these results are doubtful; see the notes after them.", "values": {"host_band_gap_eV": 0.75, "stable_charges": [0, -1], "transition_levels": [{"charges": "0/-1", "above_valence_band_eV": 0.07, "below_conduction_band_eV": 0.68, "kind": "shallow acceptor"}]}, "structure": {"cell": {"a": 12.781, "b": 7.557, "c": 7.246}, "sites": [["Ag", "8b", 0.1724, 0.1549, 0], ["Sn", "4a", 0, 0.3161, 0.4534], ["Te", "4a", 0, 0.3271, 0.8446], ["Se", "8b", 0.1682, 0.1672, 0.3611]], "relaxed_in": "r²SCAN+rVV10", "starting_structure": "a calculated one from the Alexandria database"}, "ground_state": {"method": "r²SCAN+rVV10", "program": "our DFT code", "energy_above_hull_meV_per_atom": 61, "magnetic_order": "none"}, "notes_on_the_results": {"notes": ["Charges from +1 to −1 were calculated, in a supercell of 48 atoms whose images lie 10.5 Å apart. There, at one mean-value k-point, away from Γ, VASP relaxed ten defect structures with PBEsol, and then, with r²SCAN+rVV10, the best at each charge that the defect held. A relaxation stops, often at its first step in the second functional, once it is predicted to gain under 4 meV more in the first or 8 meV in the second, and that gain is counted. One that runs out of steps may have up to 50 meV left. The size correction (after Kumagai and Oba) uses a static permittivity of 10.7 to 12.9 by axis, from our DFT code's perturbation theory with r²SCAN. That functional gives this crystal a direct gap of only 0.27 eV, so the permittivity is a rough one, from a coarse k-mesh that avoids the points of high symmetry.", "VASP then ran HSE06 on two of the defect's structures and on the perfect cell, with the atoms held. Those are the states that were stable in r²SCAN or might become so, and the hybrid hasn't tested any other charge. The valence-band top is the perfect cell's highest level, moved by r²SCAN's step from its k-point to the true top, and the gap of 0.7 eV is HSE06's by our DFT code. These values leave out spin–orbit coupling, which narrows the ground state's gap by 0.09 eV.", "As the Fermi level rises through the gap, the defect's charge goes from 0 to −1. (0/−1) is shallow: no deeper state of its hole was found, and a hydrogen-like model with a calculated band mass of 0.7 free-electron masses binds it by roughly 0.07 eV. No positive state was found to be stable in the gap.", "Counting from the valence-band top, the study from r²SCAN+rVV10's energies, in the same gap, has (0/−1) shallow, about 0.07 eV from the valence-band top by a hydrogen-like model.", "At a charge of −1, it has 2 Se at 2.34 Å and 2 Te at 2.66 to 2.71 Å, where Sn had 2 Se at 2.52 Å and 2 Te at 2.81 to 2.84 Å.", "In HSE06 some of the charge is in a band at a charge of 0, so that state is left out.", "These further numbers aren't settled. A state at a charge of 0 isn't counted, since some of the charge is in a band. If it is counted, then by HSE06's own states, at 0 and −1, (0/−1) lies 0.07 eV above the valence-band top. The energy of so spread a hole depends on the cell. At its one k-point, the perfect crystal's highest filled level lies 0.13 eV below the valence-band top, and the hole gains up to 0.09 eV by exchange with itself."], "on_the_method": {"known_error": "Only two deep acceptors' levels were checked, which were 0.06 and 0.13 eV deeper than measured."}}, "run_times": {"this_property": ["Our DFT code, r²SCAN single point, 2 runs (12 atoms): 8 s (36 k-points) and 26 s (5×5×5 k-mesh) on 4 vCPUs.", "Our DFT code, r²SCAN single point with band energies, 3 runs (12 atoms, 72 k-points): from 17 s (bands at 4 k-points) to 1.8 min (bands at 76 k-points) on 4 vCPUs (Intel Xeon), summing to 2.4 min.", "Our DFT code, HSE06 single point with band energies, 2 runs (12 atoms, 60 k-points): 3.6 min (bands at 2 k-points) and 4.6 min (bands at 5 k-points) on 16 vCPUs (AMD EPYC).", "Our DFT code, HSE06 single point (12 atoms, 60 k-points): 3.1 min on 16 vCPUs (AMD EPYC).", "Our DFT code, r²SCAN single point with band energies (12 atoms, 64 k-points, bands at 4 k-points): 22 s on 4 vCPUs (AMD EPYC).", "Our DFT code, r²SCAN DFPT permittivity and Born charges with their ground state (12 atoms, 3×3×3 k-mesh): 4.0 min on 16 vCPUs (AMD EPYC).", "Our DFT code, r²SCAN DFPT Γ-point phonons with their ground state (12 atoms, 3×3×3 k-mesh): 17 min on 16 vCPUs (AMD EPYC).", "pydefect, finite-size charge corrections, 10 runs: 2 to 3 s each on 4 vCPUs (AMD EPYC), summing to 24 s.", "Its runs, timed or not, include those on the perfect crystal, and the semilocal search for the defect's structures."]}}